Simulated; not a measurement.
{"property": "core-level binding energies and their shifts (XPS)", "surface": "α-cristobalite SiO₂(101) with 4.9 single silanols per nm²", "species": "Zr(OiPr)4 (tetraisopropoxozirconium), adsorbed whole. Its Zr is bonded to 1 O of the surface. It accepts 2 hydrogen bonds.", "structure_from": "r²SCAN+rVV10 in our DFT code relaxed it, after a search with a learned potential. It's the lowest structure found in which the adsorbate stays whole, but the search also met a lower product of a reaction. In that functional it lies at -1.68 eV from the clean slab and the free adsorbate.", "series": ["Core levels after adsorption of compounds of Zr on α-cristobalite SiO₂(101) with 4.9 single silanols per nm², changing the ligands", "Core levels after adsorption of Zr(OiPr)4 on the metals, nitrides and oxides that meet in selective deposition, changing the surface"], "slab": "The slab was cut from the bulk crystal, with two sheets of tetrahedra. Its lowest layers are held at the bulk's places, and their cut bonds are capped with H. Its top was annealed with the learned potential PET-MAD-S 1.6, and r²SCAN+rVV10 then chose among several forms. Here its cell has 68 O, 32 Si, 44 H, Zr and 12 C in all, on 1.63 nm², which makes 0.61 of the added species per nm².", "definition": "A binding energy is the energy that takes one electron out of that atom's core shell, with the other electrons relaxed and the nuclei held, as in the main line of an X-ray photoelectron spectrum (XPS). It counts from the clean face's vacuum level, with the substrate's own lines held where they are on the clean face, as spectra are aligned in practice. A measured spectrum counts from the sample's Fermi level, and so lies several eV lower, so it's the distances between the lines here, the substrate's included, that compare with one. A shift is this line less the other, so that a positive one is a higher binding energy. Its initial-state part is the change in the depth of the shell's Kohn–Sham level without a hole, and its final-state part is the rest, which is negative where the hole is better screened. Satellites, multiplets and vibrations are left out.", "method": "Plane-wave PAW DFT in VASP 6.6.1, in r²SCAN, HSE06 and PBEsol, all on that one structure, with a cutoff of 450 eV, real-space projectors, Gaussian smearing of 0.05 eV, the Γ point, and the Coulomb kernel cut off across the vacuum. The PAW files are O, Si_GW, H, Zr_sv and C. Each energy is the difference of two self-consistent total energies, with and without the hole (ΔSCF). The hole is spherical and has no spin, and the rest of the core is frozen. The runs have no spin. The electron leaves the slab. Our own classical correction turns the thin slab, with a hole in every cell, into a thick solid with one hole. It treats the hole as a charge in a layered dielectric (after Komsa and Pasquarello, Phys. Rev. Lett. 110, 095505, 2013), whose permittivity is the slab's own answer to a field in r²SCAN. With a hole the bands' fillings are held, with few or no empty bands, so VASP's warnings of too few bands and of their order are expected. The energy is minimised until a step gains under 3 meV, or for at most 16 steps (twice, if those still gain over 30), in PBEsol from the ground state's orbitals, and then in each other functional from the last one's. That aims at the state which grows out of the ground state, though where the hole pulls an empty level down, electrons can drift into it. Charges are Bader's, from critic2, and count the hole's own. They're only a rough guide to a shift, since a hole makes its atom's basin swell, and the border between two atoms of one element moves easily. So a species' gain of Bader electrons overstates what the hole draws from the slab, most of all where its atom is bonded to the surface. A bond here is a distance within about 0.4 Å of the sum of two covalent radii.", "scale": "The calculation gives only differences, so each functional is made to match one measured line of each element, which no shift depends on: Zr 3d5/2 at 178.8 eV from the Fermi level in zirconium (as given by the X-Ray Data Booklet), with HSE06 made to match r²SCAN on ZrCl4 gas instead; O 1s at 539.9 eV in H2O gas (as given by Ozaki et al., 2016); C 1s at 290.84 eV in CH4 gas (as given by Wang and Chong, 2025); Si 2p3/2 at 107.1 eV in SiH4 gas (our estimate from the 107.3 eV that Ozaki et al., 2016 give for Si 2p, which we take for the doublet's centre). ", "known_errors": "Our lab check was on OH, water and small molecules on oxides, half of them on TiO₂. r²SCAN missed 14 measured shifts between two lines of one element in one sample by 0.30 eV on average, or 11% of their mean size (HSE06 by 0.31 eV and PBEsol by 0.29 eV), and by 1.1 at most, and had the right sign in 14 of the 14 of 0.2 eV or more. It missed 4 distances between lines of unlike elements by 0.34 eV on average, or 0.16% (HSE06 by 0.26 eV and PBEsol by 0.53 eV), and by 0.5 at most. That met our own marks. It had no case like this one, with such a species on this sort of substrate, so these values' errors may be larger. A transition metal's own line in a compound is less sure: r²SCAN missed 6 measured shifts of Ti, Cr, Fe and Co between gases by 0.45 eV on average, or 18% (HSE06 by 0.30 eV). The scale of Zr is set in a metallic crystal, and carries over to other materials less well. On such scales r²SCAN's binding energies of gases were off from measurements by -0.1 to +0.1 eV for Sn, -1.2 to -0.3 eV for Ti, -1.1 to -0.3 eV for Cr, +0.3 to +0.4 eV for Fe and +0.2 to +0.9 eV for Co (at most 0.3%), and no other element was tested. A distance between such a line and another element's has that error too, and shifts between like compounds should be surer. On the molecules by which we chose the PAW files, r²SCAN's shifts differed on average from those of all-electron PySCF, whose whole core relaxes, by 0.05 eV for Zr (2%; 4 molecules; 0.05 eV in the final-state part alone), 0.03 eV for O (2%; 8 molecules; 0.05 eV in the final-state part alone), 0.05 eV for C (1%; 10 molecules; 0.03 eV in the final-state part alone) and 0.18 eV for Si (7%; 6 molecules; 0.11 eV in the final-state part alone). In tests on a few insulators and semiconductors, a line moved by 0.03 eV on average and 0.16 at most with the holes twice as far apart, at the same coverage (21 holes, in PBEsol); by 0.03 eV on average and 0.10 at most with a thicker slab (9 holes, in PBEsol); by 0.01 eV on average and 0.08 at most with a finer k-mesh (15 holes, in PBEsol); by 0.03 eV on average and 0.13 at most with a cutoff of 600 eV and exact projectors (9 holes, in r²SCAN). Between our thin slabs of one compound, the distance of the substrate's own lines from each other varies by up to about 0.4 eV (0.7 in SrTiO₃). No shift of a surface species from a free molecule was checked against measurements, and such a one also has the error of the face's vacuum level. The lines are for this coverage, and include the field of the species in the other cells. In three PBEsol tests outside metals, a quarter of the coverage moved a line by 0.14 to 0.37 eV, or 14 to 27% of the species' change to the vacuum level. A line also depends on its structure: bonds 0.02 Å shorter moved one molecule's Hf 4f by 0.22 eV.", "substrate": {"about": "Its own lines are of a hole on one atom near the clean slab's middle, which is only 4 Å under its outermost atoms, moved by their initial-state shifts to the mean of that element's atoms there.", "binding_energy_eV": {"Si 2p3/2": {"r²SCAN": 108.64, "HSE06": 108.69, "PBEsol": 108.4}, "O 1s": {"r²SCAN": 537.97, "HSE06": 537.95, "PBEsol": 537.94}}, "electronic_permittivity_in_the_slab's_middle_in_r²SCAN": 2.2, "change_of_the_vacuum_level_from_the_clean_face's_in_r²SCAN_eV": -0.35}, "lines": [{"line": "Zr 3d5/2", "atom": "Zr1", "which_is": "Zr in Zr(OiPr)4, bonded to 4 O, and to O of the surface", "atoms_like_it_with_itself": 1, "bond_lengths_ang": {"O": [1.93, 1.94, 2.01, 2.02], "surface O": [2.42]}, "height_over_the_clean_face's_outermost_heavy_atom_ang": 2.2, "binding_energy_eV": {"r²SCAN": 186.57, "HSE06": 186.64, "PBEsol": 186.24}, "shifts": [{"from": "free Zr(OiPr)4's Zr bonded to 4 O", "eV": {"r²SCAN": -0.01, "HSE06": 0.0, "PBEsol": -0.02}, "initial-state_part_in_r²SCAN_eV": 0.61, "final-state_part_in_r²SCAN_eV": -0.62}], "in_r²SCAN": {"bader_charge_without_and_with_the_hole_e": [2.6, 2.63], "species'_gain_of_bader_electrons_with_the_hole": 0.1, "correction_for_the_hole's_images_already_included_eV": 2.33}}, {"line": "O 1s", "atom": "O2", "which_is": "O in Zr(OiPr)4, bonded to C and Zr", "atoms_like_it_with_itself": 4, "bond_lengths_ang": {"C": [1.41], "Zr": [1.93]}, "height_over_the_clean_face's_outermost_heavy_atom_ang": 4.0, "binding_energy_eV": {"r²SCAN": 536.14, "HSE06": 536.11, "PBEsol": 536.26}, "shifts": [{"from": "the substrate's own line", "eV": {"r²SCAN": -1.83, "HSE06": -1.84, "PBEsol": -1.69}, "initial-state_part_in_r²SCAN_eV": -1.07, "final-state_part_in_r²SCAN_eV": -0.76}, {"from": "free Zr(OiPr)4's O bonded to C and Zr", "eV": {"r²SCAN": -0.16, "HSE06": -0.17, "PBEsol": -0.16}, "initial-state_part_in_r²SCAN_eV": 0.42, "final-state_part_in_r²SCAN_eV": -0.58}], "in_r²SCAN": {"bader_charge_without_and_with_the_hole_e": [-1.23, -0.72], "species'_gain_of_bader_electrons_with_the_hole": 0.07, "range_of_the_like_atoms'_initial-state_shifts_from_this_one_eV": [-0.12, 0.19], "correction_for_the_hole's_images_already_included_eV": 2.43}}, {"line": "C 1s", "atom": "C3", "which_is": "C in Zr(OiPr)4, bonded to H, O and 2 C", "atoms_like_it_with_itself": 4, "bond_lengths_ang": {"H": [1.1], "O": [1.41], "C": [1.52, 1.52]}, "height_over_the_clean_face's_outermost_heavy_atom_ang": 2.2, "binding_energy_eV": {"r²SCAN": 291.36, "HSE06": 291.42, "PBEsol": 291.38}, "shifts": [{"from": "free Zr(OiPr)4's C bonded to H, O and 2 C", "eV": {"r²SCAN": -0.36, "HSE06": -0.38, "PBEsol": -0.39}, "initial-state_part_in_r²SCAN_eV": 0.3, "final-state_part_in_r²SCAN_eV": -0.66}], "in_r²SCAN": {"bader_charge_without_and_with_the_hole_e": [0.6, -0.53], "species'_gain_of_bader_electrons_with_the_hole": 0.05, "range_of_the_like_atoms'_initial-state_shifts_from_this_one_eV": [-0.03, 0.12], "correction_for_the_hole's_images_already_included_eV": 2.3}}, {"line": "C 1s", "atom": "C4", "which_is": "C in Zr(OiPr)4, bonded to 3 H and C", "atoms_like_it_with_itself": 8, "bond_lengths_ang": {"H": [1.09, 1.09, 1.09], "C": [1.52]}, "height_over_the_clean_face's_outermost_heavy_atom_ang": 5.9, "binding_energy_eV": {"r²SCAN": 290.01, "HSE06": 290.02, "PBEsol": 290.01}, "shifts": [{"from": "free Zr(OiPr)4's C bonded to 3 H and C", "eV": {"r²SCAN": -0.14, "HSE06": -0.16, "PBEsol": -0.16}, "initial-state_part_in_r²SCAN_eV": 0.32, "final-state_part_in_r²SCAN_eV": -0.46}], "in_r²SCAN": {"bader_charge_without_and_with_the_hole_e": [-0.02, -1.13], "species'_gain_of_bader_electrons_with_the_hole": 0.06, "range_of_the_like_atoms'_initial-state_shifts_from_this_one_eV": [-0.16, 0.18], "correction_for_the_hole's_images_already_included_eV": 2.57}}, {"line": "O 1s", "atom": "O5", "which_is": "surface O bonded to H and Si, and to Zr of the species", "atoms_like_it_with_itself": 1, "bond_lengths_ang": {"H": [0.97], "Si": [1.65], "species Zr": [2.42]}, "height_over_the_clean_face's_outermost_heavy_atom_ang": 0.0, "binding_energy_eV": {"r²SCAN": 538.75, "HSE06": 538.78, "PBEsol": 538.65}, "shifts": [{"from": "the substrate's own line", "eV": {"r²SCAN": 0.78, "HSE06": 0.83, "PBEsol": 0.71}, "initial-state_part_in_r²SCAN_eV": 0.68, "final-state_part_in_r²SCAN_eV": 0.1}], "in_r²SCAN": {"bader_charge_without_and_with_the_hole_e": [-1.49, -0.91], "correction_for_the_hole's_images_already_included_eV": 2.17}}], "agreement_of_the_functionals": {"shifts_whose_sign_they_agree_on": 5, "shifts_whose_sign_they_disagree_on": 0, "other_shifts_within_0.1_eV_of_zero_in_one_or_more": 1, "their_mean_span": "0.06 eV, or 11% of the shifts' mean size"}, "clean_face's_top_atoms'_binding_energies_in_r²SCAN_eV": ["O bonded to H and Si, 0.3 Å deep: 538.52", "O bonded to 2 Si, 1.3 Å deep: 538.13", "O bonded to 2 Si, 1.9 Å deep: 538.04", "O bonded to 2 Si, 2.9 Å deep: 537.98"], "structure": {"about": "In Å, with z along the outward normal. The atoms with lines are numbered, and the rest of the species and the slab's nearest atoms follow.", "cell_ang": [[12.857, 0.0, 0.0], [-2.052, 12.692, 0.0], [0.0, 0.0, 26.0]], "atoms": ["Zr1 0.00 0.00 0.00", "O2 -0.59 0.32 1.81", "C3 2.95 -1.32 -0.01", "C4 0.83 0.09 3.73", "O5 0.75 -0.64 -2.21", "C -0.48 -3.23 1.01", "C -1.67 -2.62 0.29", "C -2.36 -3.64 -0.60", "O -1.23 -1.52 -0.51", "H 0.24 -3.61 0.28", "H -0.80 -4.06 1.65", "H 0.01 -2.50 1.65", "H -2.39 -2.24 1.03", "H -2.73 -4.48 -0.01", "H -3.21 -3.20 -1.13", "H -1.65 -4.03 -1.34", "C 1.73 2.79 -0.42", "C 0.32 2.97 -0.97", "C -0.43 4.05 -0.21", "O -0.41 1.74 -0.91", "H 2.27 2.02 -0.97", "H 2.29 3.73 -0.51", "H 1.69 2.51 0.64", "H 0.39 3.26 -2.03", "H 0.09 5.01 -0.30", "H -1.44 4.18 -0.60", "H -0.50 3.79 0.85", "C 4.02 -0.46 -0.65", "C 3.46 -2.06 1.22", "O 1.84 -0.53 0.35", "H 4.34 0.32 0.05", "H 4.89 -1.06 -0.92", "H 3.64 0.02 -1.55", "H 2.62 -2.07 -0.75", "H 3.80 -1.34 1.97", "H 2.67 -2.67 1.66", "H 4.29 -2.71 0.95", "C -0.57 0.41 3.21", "C -1.62 -0.52 3.80", "H 1.56 0.75 3.27", "H 1.09 -0.94 3.47", "H 0.87 0.20 4.81", "H -0.82 1.45 3.48", "H -1.38 -1.55 3.56", "H -1.66 -0.42 4.89", "H -2.61 -0.28 3.39", "H 0.64 -1.60 -2.28", "H -2.23 -1.16 -1.76", "Si 0.96 0.17 -3.63", "H -2.14 2.23 -1.68", "H 1.97 -3.87 -2.19", "O -2.92 2.66 -2.09", "O 1.03 4.55 -4.20", "O 1.18 -0.96 -4.77", "O -2.80 -0.81 -2.49", "O -0.36 1.02 -3.96", "O 2.22 1.17 -3.50", "O -1.50 4.41 -3.51", "O 2.81 5.61 -2.51", "O 4.32 -3.77 -2.18", "H 3.72 5.58 -2.19", "O -3.18 -5.19 -3.51", "O 1.07 -3.86 -2.53", "O 5.94 -2.06 -3.51", "O -2.01 -2.83 -4.07", "O 4.74 1.32 -4.20", "Si -2.14 -4.39 -4.45", "Si -0.44 5.16 -4.46", "O -0.66 -5.00 -4.22", "O 3.35 -2.17 -3.95"]}, "run_times": ["the ground state of a slab in VASP, in PBEsol and then r²SCAN and then HSE06, with its answer to a field (157 atoms): 2,127 s on 16 vCPUs (AMD EPYC).", "a core hole of a slab in VASP, in PBEsol and then r²SCAN and then HSE06, 5 runs (157 atoms): 954 to 1,190 s each on 16 vCPUs (AMD EPYC, Intel Xeon)."]}